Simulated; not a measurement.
{"formula": "Sb2Se3", "space_group": "C2/m", "property": "Seebeck coefficient against doping and temperature", "of": {"carriers": "holes"}, "method": {"name": "Boltzmann equation at a constant relaxation time, on HSE06's bands with spin–orbit coupling, as our own script fitted them to its levels and r²SCAN's", "program": "The DFT code and BoltzTraP2 26.3.1", "known_error": "In our tests on 16 doped crystals with gaps under 1 eV in r²SCAN, it missed 66 measured coefficients by 20 μV/K in the median, and nine in ten by under 70. Our checks add no k-points between the lines that a note describes, so a value can occasionally be off by several times what they show, above all where many bands cross near an edge, as in a supercell."}, "notes": ["Each mass is that of one parabolic band with as many holes and the same conductivity or Seebeck coefficient. Those are of the holes alone, and count the undoped crystal's own among them.", "The values without an axis are for grains of all orientations side by side. In so low a symmetry the axes are the conductivity's principal ones, which are found anew at each doping and temperature.", "While one sign of carrier conducts, the coefficient depends on how the relaxation time changes with energy, and not on its length. The second set of values has scattering in proportion to the density of states, which in doped crystals missed measurements by more, nearly always falling short, and sometimes had the wrong sign.", "Doping only moves the Fermi level in the static crystal's bands, which is crude at 10²¹ per cm³. Phonon drag and polarons are left out, and whether the crystal can be so doped or so heated isn't calculated.", "The remaining notes are on the crystal's structure and ground state.", "Without spin–orbit coupling, a narrow gap in r²SCAN+rVV10 of a compound of Sb, Te, Hg or Tl can be too wide as well as too narrow."], "caution": "Some of these results are doubtful; see the notes after them.", "values": {"net_doping_per_cm3": [1e+18, 1e+19, 1e+20, 1e+21], "seebeck_coefficient_microvolt_per_K": {"300 K": [468, 279, 139, 58], "600 K": [613, 420, 240, 105], "900 K": [66, 474, 305, 140]}, "seebeck_coefficient_with_scattering_by_density_of_states_microvolt_per_K": {"300 K": [384, null, 48, -1], "600 K": [490, 302, 124, 21], "900 K": [-231, 323, 190, 53]}, "seebeck_coefficient_by_axis_microvolt_per_K": {"best conducting": {"300 K": [451, 260, 117, 57], "600 K": [583, 390, 214, 104], "900 K": [null, 486, 315, 139]}, "second": {"300 K": [504, 315, 165, 62], "600 K": [639, 447, 259, 107], "900 K": [null, 465, 290, 142]}, "third": {"300 K": [466, 277, 142, 55], "600 K": [624, 431, 251, 103], "900 K": [335, 468, 310, 138]}}, "conductivity_over_relaxation_time_1e18_per_ohm_m_s": {"300 K": [0.066, 0.65, 5.8, 38], "600 K": [0.051, 0.51, 4.8, 34], "900 K": [0.11, 0.4, 3.8, 30]}, "conductivity_over_relaxation_time_by_axis_1e18_per_ohm_m_s": {"best conducting": {"300 K": [0.098, 0.95, 7.5, 48], "600 K": [0.062, 0.61, 5.4, 42], "900 K": [0.12, 0.45, 4.3, 36]}, "second": {"300 K": [0.05, 0.51, 5.8, 39], "600 K": [0.052, 0.52, 5.2, 35], "900 K": [0.12, 0.43, 4.0, 30]}, "third": {"300 K": [0.049, 0.48, 4.1, 28], "600 K": [0.039, 0.39, 3.7, 26], "900 K": [0.078, 0.33, 3.1, 23]}}, "undoped_seebeck_coefficient_microvolt_per_K": {"600 K": -295, "900 K": -235}, "undoped_seebeck_coefficient_with_scattering_by_density_of_states_microvolt_per_K": {"600 K": -516, "900 K": -370}, "undoped_seebeck_coefficient_by_axis_microvolt_per_K": {"best conducting": {"600 K": -384, "900 K": -381}, "second": {"600 K": -361, "900 K": -223}, "third": {"600 K": 59, "900 K": 74}}, "undoped_conductivity_over_relaxation_time_1e18_per_ohm_m_s": {"600 K": 0.0048, "900 K": 0.12}, "undoped_conductivity_over_relaxation_time_by_axis_1e18_per_ohm_m_s": {"best conducting": {"600 K": 0.0059, "900 K": 0.15}, "second": {"600 K": 0.0058, "900 K": 0.14}, "third": {"600 K": 0.0026, "900 K": 0.066}}, "undoped_carriers_of_each_sign_per_cm3": {"600 K": 2.8e+16, "900 K": 8.5e+17}, "fermi_level_below_the_valence_band_top_eV": {"300 K": [-0.07, -0.01, 0.08, 0.23], "600 K": [-0.22, -0.1, 0.03, 0.21], "900 K": [-0.38, -0.23, -0.04, 0.18]}, "conductivity_mass_in_electron_masses": {"300 K": [0.43, 0.44, 0.49, 0.74], "600 K": [0.55, 0.55, 0.59, 0.83], "900 K": [0.71, 0.71, 0.74, 0.94]}, "seebeck_mass_in_electron_masses": {"300 K": [0.82, 0.86, 1.2, 2.0], "600 K": [1.3, 1.3, 1.5, 1.9], "900 K": [1.6, 1.6, 1.6, 1.8]}, "highest_power_factor_over_relaxation_time_1e10_W_per_m_K2_s": {"300 K": 14, "600 K": 39, "900 K": 59}, "doping_at_that_power_factor_per_cm3": {"300 K": 6e+20, "600 K": 6e+20, "900 K": 8e+20}, "seebeck_coefficient_at_that_power_factor_microvolt_per_K": {"300 K": 74, "600 K": 130, "900 K": 157}, "with_a_coefficient_of_at_least_100_microvolt_per_K": {"highest_power_factor_over_relaxation_time_1e10_W_per_m_K2_s": {"300 K": 13}, "doping_at_that_power_factor_per_cm3": {"300 K": 3e+20}, "seebeck_coefficient_at_that_power_factor_microvolt_per_K": {"300 K": 100}}, "gap_of_these_bands_eV": 0.75}, "structure": {"cell": {"a": 14.096, "b": 4, "c": 9.913, "beta": 96.68}, "sites": [["Sb", "4i", 0.1142, 0, 0.4524], ["Sb", "4i", 0.3044, 0, 0.8632], ["Se", "4i", 0.1245, 0, 0.9616], ["Se", "4i", 0.2761, 0, 0.3452], ["Se", "4i", 0.4689, 0, 0.7088]], "relaxed_in": "r²SCAN+rVV10", "starting_structure": "a guess, made by putting other elements into another crystal's structure, and relaxing or resizing it with learned potentials"}, "ground_state": {"method": "r²SCAN+rVV10", "program": "dft", "energy_above_hull_meV_per_atom": 16, "magnetic_order": "none"}, "notes_on_the_results": {"notes": ["The bands are r²SCAN's, corrected by a fit to HSE06's own levels at 48 k-points. Near the edges the fit misses a point that is left out of it by about 5 meV, on average.", "The bands have a gap of 0.75 eV, against a gap of 0.56 eV in r²SCAN with spin–orbit coupling. HSE06 was made self-consistent on a thin k-mesh, which can widen a narrow gap by about 0.05 eV.", "Within 0.3 eV of their top, the valence bands have maxima at a point near k = (0.17, 0, 0.19) (2 valleys), at a point near k = (0, 0.21, 0.5) (2 valleys, 0.08 eV lower), at a point near k = (0.99, 0.18, 0) (2 valleys, 0.17 eV lower), at a point near k = (0, 0.08, 0) (2 valleys, 0.19 eV lower) and further off at other points. Here k is in the reciprocal axes of the conventional cell. Valleys with a barrier of under 15 meV between them count as one. Where two bands cross, the interpolation can make the crossing look like a valley.", "The sums count the calculated bands' states within 1.2 eV of the band edges, with BoltzTraP2's limit on the Fermi function's argument (fd._FD_XMAX) set to 60. For the second set, our script finds the mean squared velocity at each energy in bins of 0.005 meV, on up to eight randomly shifted k-meshes.", "BoltzTraP2 interpolated the bands from 2,105 k-points that symmetry leaves distinct, and misses further points near the edges by about 1 meV. The crystal's lattice planes lie up to 9.8 Å apart, so each k-point near a band edge was put on a line of 12 across the zone, at right angles to those planes. As a check, the sums were repeated with lines of half as many, and with a Fourier series that is smoother from one line to the next, each time with other random shifts. That changes the given tables of Seebeck coefficients and conductivities by 4% or less, with a coefficient's size taken as at least 86 μV/K and at most 500. Any that it changes by over 5%, or doesn't give, is null, as is an axis's coefficient wherever its conductivity is. So is any mass or power factor that rests on one, or itself changes by over 10%, or whose best doping isn't settled.", "The undoped crystal's own electrons and holes change the coefficient by 10 μV/K or more up to 10¹⁹ per cm³ at 900 K, and the second set's often at heavier doping and lower temperature too. Those values hang on the gap, and on giving electrons and holes the same relaxation time.", "The undoped values hang on the gap, and the coefficient above all on the assumption that electrons and holes have the same relaxation time. At 600 K they hold only for a perfect crystal, since a real one's defects can outnumber so few carriers. At 300 K so few carriers cross the gap that they aren't given.", "The highest power factor is sought among the dopings of 10¹⁷ to 10²¹ per cm³ that give the coefficient the carriers' own sign, and leave the Fermi level within 0.5 eV of the gap. At 300 K its coefficient is under 100 μV/K in size, so the carriers' own conduction of heat would leave a poor thermoelectric.", "The remaining notes are on the crystal's structure and ground state.", "The crystal lies 16 meV per atom above another structure of this formula, a measured one (COD 1537807) in space group Pnma, whose strongest bonds, judged by their lengths, form chains."]}, "run_times": {"this_property": ["r²SCAN single point, 2 runs (10 atoms): 9 s (40 k-points) and 14 s (144 k-points) on 4 vCPUs (AMD EPYC).", "r²SCAN single point with band energies (10 atoms, 96 k-points, bands at 141 k-points): 16 s on 16 vCPUs (AMD EPYC).", "r²SCAN single point with band energies, 3 runs (10 atoms, 96 k-points): from 12 s (bands at 10 k-points) to 18 s (bands at 39 k-points) on 4 vCPUs (AMD EPYC), summing to 47 s.", "r²SCAN+SOC single point with band energies, 27 runs (10 atoms, 80 k-points): from 17 s (bands at 6 k-points) to 2.4 min (bands at 93 k-points) on 16 vCPUs, summing to 34 min.", "Gaussian-process model of a hybrid's correction to the bands, 4 runs: 2 s each on 4 vCPUs (AMD EPYC), summing to 8 s.", "HSE06+SOC single point with band energies, 3 runs (10 atoms, 15 k-points, light settings): from 2.4 min (bands at 12 k-points) to 3.8 min (bands at 18 k-points) on 16 vCPUs (AMD EPYC), summing to 8.6 min.", "BoltzTraP2, band interpolation and Boltzmann transport (10 atoms, 7 bands, 2,105 irreducible k-points): 87 s on 16 vCPUs (AMD EPYC).", "BoltzTraP2, band interpolation and Boltzmann transport, 2 runs (10 atoms, 7 bands): 51 s (2,105 irreducible k-points) and 75 s (1,718 irreducible k-points) on 4 vCPUs (AMD EPYC).", "BoltzTraP2, band interpolation and search for valleys (10 atoms, 7 bands, 624 irreducible k-points): 22 s on 4 vCPUs (AMD EPYC).", "Together these used 12 vCPU-hours."]}}